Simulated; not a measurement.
{"formula": "Ti6Fe5Ru", "space_group": "Immm", "property": "electric field gradients and quadrupole couplings", "method": {"name": "r²SCAN", "program": "dft", "known_error": "In our tests on 74 crystals, 83 quadrupole couplings of various elements lay typically 10% from the measured ones, and within 25% four times in five, though small ones can be far off."}, "notes": ["The gradients are for atoms at rest. Vzz is the tensor's principal value of largest size. A coupling is the size of eQVzz/h, for the isotope's tabulated quadrupole moment Q (Stone, IAEA, INDC(NDS)-0833, 2021). A site's number counts its element's sites in the structure's order.", "The remaining notes are on the crystal's structure and ground state.", "r²SCAN puts the magnetic metals Cr, Fe and Co too low in energy beside many of their compounds, so one that has been made can seem unstable, most of all where that element is among its competing phases."], "caution": "Some of these results are doubtful; see the notes after them.", "structure": {"cell": {"a": 4.19, "b": 5.926, "c": 12.565}, "sites": [["Ti", "4g", 0, 0.2448, 0], ["Ti", "8l", 0, 0.2525, 0.3312], ["Fe", "2b", 0, 0.5, 0.5], ["Fe", "4i", 0, 0, 0.1666], ["Fe", "4j", 0.5, 0, 0.3321], ["Ru", "2c", 0.5, 0.5, 0]], "relaxed_in": "r²SCAN", "starting_structure": "a calculated one from the Alexandria database"}, "values": {"sites": {"Ti1": {"Vzz_1e21_V_per_m2": 0.44, "asymmetry": 0.89, "Vzz_axis": "along c", "isotope": "49Ti", "quadrupole_coupling_size_MHz": 2.62, "highest_NQR_line_MHz": 0.515}, "Ti2": {"Vzz_1e21_V_per_m2": -0.44, "asymmetry": 0.05, "Vzz_axis": "along its bonds to Fe and Ru", "isotope": "49Ti", "quadrupole_coupling_size_MHz": 2.63, "highest_NQR_line_MHz": 0.563}, "Fe1": {"Vzz_1e21_V_per_m2": -1.27, "asymmetry": 0.34}, "Fe2": {"Vzz_1e21_V_per_m2": null}, "Fe3": {"Vzz_1e21_V_per_m2": 0.69, "asymmetry": 0.29}, "Ru": {"Vzz_1e21_V_per_m2": 0.6, "asymmetry": 0.6, "isotope": "101Ru", "quadrupole_coupling_size_MHz": 6.64, "highest_NQR_line_MHz": 1.88}}}, "ground_state": {"method": "r²SCAN", "program": "dft", "energy_above_hull_meV_per_atom": 11, "magnetic_order": "none"}, "notes_on_the_results": {"notes": ["In 10²¹ V/m², Vzz comes out as −0.17 (asymmetry 0.11) at Fe2. That isn't given as a value, since it changes much with the k-points.", "At Ti1, a coarser mesh of k-points changes the gradient by 7%.", "At Ti2, a coarser mesh of k-points changes the gradient by 6%.", "At Fe1, Fe3 and Ru, a coarser mesh of k-points may change the gradient by up to a quarter, or by 0.04 × 10²¹ V/m² where it is small.", "Where the asymmetry is near 1, Vzz's sign and axis say little."]}, "run_times": {"this_property": ["r²SCAN single point with electric field gradients (12 atoms, 1,125 k-points): 19 s on 16 vCPUs (AMD EPYC).", "r²SCAN single point with electric field gradients (12 atoms, 560 k-points): 41 s on 4 vCPUs (AMD EPYC).", "Together these used 7.8 vCPU-minutes."]}}